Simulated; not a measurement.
{"formula": "CsKUS3", "space_group": "C2/c", "property": "electric field gradients and quadrupole couplings", "method": {"name": "r²SCAN+rVV10", "program": "dft", "known_error": "In our tests on 74 crystals, none a known magnet or with a U, 83 quadrupole couplings lay typically 10% from the measured ones, but small ones can be far off, and in four salts with nearly degenerate d orbitals Fe's Mössbauer splittings were mostly 1.6 to 3 times too large."}, "notes": ["The gradients are for atoms at rest. Vzz is the tensor's principal value of largest size. A coupling is the size of eQVzz/h, for the isotope's tabulated quadrupole moment Q (Stone, IAEA, INDC(NDS)-0833, 2021). A site's number counts its element's sites in the structure's order.", "Spin–orbit coupling is left out, which can move the gradients at and beside U. In our tests it moved some heavy elements' by next to nothing, and Bi's in Bi₂Se₃ by over half.", "The gradients are those of the magnetic state, whose order, uneven filling of the orbitals or slight distortion can give a site a gradient or an asymmetry that the structure's symmetry forbids. Where it makes a site's atoms differ, the largest is given. An NQR line leaves out the hyperfine field of that order, which would split it.", "The remaining notes are on the crystal's structure and ground state.", "A partly filled 5f shell has several states in r²SCAN, and a calculation can end in one that is up to 0.1 eV per atom above the lowest, with another gap and another ranking of the magnetic orders.", "The ground state's moments on uranium are the spins alone, without the orbital moments that spin–orbit coupling brings. The real moments on uranium, and their order, may be quite different, or they may vanish.", "r²SCAN puts the filled 5f levels of uranium too high and the empty ones too low, so the real gap may be much wider than r²SCAN's.", "With spin–orbit coupling a gap in r²SCAN+rVV10 is usually too narrow, so it needn't be nearer the real one than the gap without.", "r²SCAN+rVV10 can choose the wrong magnetic order, or give one to a crystal that really has none."], "caution": "The crystal's structure or ground state is in some doubt; see the notes after the results.", "values": {"sites": {"Cs": {"Vzz_1e21_V_per_m2": -3.6, "asymmetry": 0.71, "isotope": "133Cs", "quadrupole_coupling_size_MHz": 0.298, "highest_NQR_line_MHz": 0.061}, "K": {"Vzz_1e21_V_per_m2": 1.64, "asymmetry": 0.53, "Vzz_axis": "at 90° to its shortest bond (to S)", "isotope": "39K", "quadrupole_coupling_size_MHz": 2.39, "highest_NQR_line_MHz": 1.25}, "U": {"Vzz_1e21_V_per_m2": null}, "S1": {"Vzz_1e21_V_per_m2": -3.39, "asymmetry": 0.59, "isotope": "33S", "quadrupole_coupling_size_MHz": 5.69, "highest_NQR_line_MHz": 3.01}, "S2": {"Vzz_1e21_V_per_m2": 0.88, "asymmetry": 0.36, "isotope": "33S", "quadrupole_coupling_size_MHz": 1.48, "highest_NQR_line_MHz": 0.758}}}, "structure": {"cell": {"a": 7.43, "b": 15.386, "c": 7.268, "beta": 104.44}, "sites": [["Cs", "4e", 0, 0.2537, 0.25], ["K", "4e", 0, 0.5828, 0.25], ["U", "4e", 0, 0.9449, 0.25], ["S", "4e", 0, 0.7808, 0.25], ["S", "8f", 0.2183, 0.0503, 0.5026]], "relaxed_in": "r²SCAN+rVV10", "starting_structure": "a calculated one from the Alexandria database"}, "ground_state": {"method": "r²SCAN+rVV10", "program": "dft", "energy_above_hull_meV_per_atom": 87, "magnetic_order": "ferromagnetic", "kind_of_order_is_decided_in_this_method": false}, "notes_on_the_results": {"notes": ["In 10²¹ V/m², Vzz comes out as +17.4 (asymmetry 0.18) at U. That isn't given as a value, since the f shell may be partly filled, and this calculation can't be relied on for which of its orbitals are filled.", "The remaining notes are on the crystal's structure and ground state.", "The magnetic order is undecided, since the lowest states are too close to rank with confidence."]}, "run_times": {"this_property": ["r²SCAN+rVV10 single point with electric field gradients (12 atoms, 192 k-points, spin-polarised): 11 min on 16 vCPUs (Intel Xeon)."]}}